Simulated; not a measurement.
{"formula": "Ba2PoI2", "space_group": "P-3m1", "property": "one free layer's structure and bands, and the energy to peel it off the crystal", "method": {"name": "r²SCAN+rVV10, with HSE06 for the gap that is marked so", "program": "dft", "known_error": "In our tests its exfoliation energies lay within the wide scatter of measurements for three crystals and 35% under the one measurement for a fourth, the gaps of 11 monolayers were on average a fifth narrower than tunnelling spectra give on a substrate (which itself narrows them), and the ionisation energies of three dichalcogenides were within 0.15 eV of the usual values on a substrate, so that with the narrow gaps their affinities came out 0.4 to 0.6 eV too large, while wide-gap BN's ionisation energy was 1.5 eV too small. Those tests were all without HSE06."}, "notes": ["Energies are for each Å² that the layer has in the crystal.", "The layer's other figures leave out spin–orbit coupling.", "The shortest contact between the crystal's layers is I–I.", "The layer was relaxed with about 14 Å of vacuum between its images, keeping its symmetry, and wasn't tested for distortions or unstable vibrations. Its cell is converged to about 0.3% by its stress, with any steps made between relaxations in fixed cells.", "The space group and the ground state are the bulk crystal's, as are the sizes of the errors in the later notes, though their warnings about the method hold for the layer too.", "The remaining notes are on the crystal's structure and ground state.", "Nearly all the compounds of Po from which the hull is built are copies of like elements' compounds, so a missing competing phase is likelier than usual.", "Without spin–orbit coupling, the gap in r²SCAN+rVV10 of a compound of Pb, Bi or Po can be far wider than the real one, as it is in PbTe and Bi₂Te₃.", "With spin–orbit coupling a gap in r²SCAN+rVV10 is usually too narrow, so it needn't be nearer the real one than the gap without."], "caution": "Some of these results are doubtful; see the notes after them.", "structure": {"free_layer": {"layer_group_in_its_standard_setting": "p-3m1", "cell": {"a": 5.07, "b": 5.07, "gamma": 120.0}, "columns": ["element", "x", "y", "height_Å"], "atoms": [["Ba", 0.3333, 0.6667, -2.073], ["Ba", 0.6667, 0.3333, 2.073], ["Po", 0.0, 0.0, 0.0], ["I", 0.6667, 0.3333, -3.88], ["I", 0.3333, 0.6667, 3.88]], "relaxed_in": "r²SCAN+rVV10"}, "bulk_crystal": {"cell": {"a": 5.159, "c": 10.417}, "sites": [["Ba", "2d", "1/3", "2/3", 0.1953], ["Po", "1a", 0, 0, 0], ["I", "2d", "1/3", "2/3", 0.6412]], "relaxed_in": "r²SCAN+rVV10", "starting_structure": "a guess, made by putting other elements into another crystal's structure, with its cell estimated from like compounds, by learned potentials and a fit to DFT's volumes"}}, "values": {"exfoliation_energy_meV_per_Å2": 10.0, "exfoliation_energy_meV_per_atom": 46, "layer_band_gap_eV": 2.85, "layer_gap_is_direct": false, "layer_least_direct_gap_eV": 3.14, "layer_valence_top_at": "Γ", "layer_conduction_bottom_at": "M", "layer_band_gap_hse06_eV": 3.24, "layer_band_gap_with_spin_orbit_eV": 2.24, "layer_ionisation_energy_eV": 6.23, "layer_electron_affinity_eV": 3.38, "layer_magnetic_order": "none", "layer_thickness_between_outermost_nuclei_Å": 7.76, "layer_strain_when_freed_percent": -1.7, "layer_spacing_in_the_crystal_Å": 10.42, "shortest_contact_between_layers_Å": 4.19}, "ground_state": {"method": "r²SCAN+rVV10", "program": "dft", "energy_above_hull_meV_per_atom": 58, "magnetic_order": "none"}, "notes_on_the_results": {"notes": ["Where the edges lie is less sure than the gap, since other valleys may come close.", "In HSE06, by the DFT code, at the same positions and without spin–orbit coupling, the layer's gap is 3.24 eV, indirect by 0.32 eV. The crystal's gap in HSE06 is 3.15 eV.", "In the DFT code's r²SCAN+rVV10, the layer's gap is 2.24 eV with spin–orbit coupling and 2.85 eV without."]}, "run_times": {"this_property": ["r²SCAN+rVV10 single point, 9 runs (5 atoms): from 17 s to 34 s (both of those: 75 k-points) on 4 vCPUs (Intel Xeon), summing to 3.5 min.", "r²SCAN+rVV10 relaxation in a fixed cell, 3 runs (5 atoms, 25 k-points, cell with vacuum, 4 steps): 62 to 65 s each on 4 vCPUs (Intel Xeon), summing to 3.2 min.", "r²SCAN+rVV10 single point with band energies, 4 runs (5 atoms, 25 k-points, cell with vacuum): from 29 s (bands at 20 k-points) to 35 s (bands at 34 k-points) on 4 vCPUs (Intel Xeon), summing to 2.1 min.", "HSE06 single point with band energies, 2 runs (5 atoms, bands at 1 k-point): 17 s (36 k-points, cell with vacuum) and 18 s (75 k-points) on 16 vCPUs.", "r²SCAN+rVV10+SOC single point with band energies, 2 runs (5 atoms, 16 k-points, cell with vacuum): 15 s (bands at 10 k-points) and 3.6 min (with a search for the band edges over many further k-points) on 16 vCPUs.", "Together these used 1.8 vCPU-hours."]}}